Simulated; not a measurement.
{"formula": "YZn2Ge", "space_group": "P4/mmm", "property": "optical response and colour of a metal", "method": {"name": "r²SCAN", "program": "dft", "known_error": "In our tests on 21 metals, its reflectance near 633 nm missed the measured one by 4 percentage points in the median, but by 19 to 28 in copper, TiN and AuAl₂, and in an earlier test by 38 in VN."}, "notes": ["The spectrum is that of independent particles, without local fields or spin–orbit coupling. The free electrons' damping isn't calculated, but taken as 0.1 eV. The transitions between bands are smeared by 0.1 eV, and their lifetimes, which would smooth peaks and dips, are left out.", "A reflectance is a flat surface's at normal incidence, and the colour is that of its mirror reflection in daylight. They and ε are means over polarisations. The film is free-standing and has that mean ε, and the sunlight is AM1.5G. The sphere is far smaller than the wavelength, and a value for a range is a mean over photon energy.", "The lowest plasmon is taken as the first energy at which ε₁ rises through zero with an ε₂ under 2, or under 5 if that zero is sharp. The strongest peak of energy loss can lie far higher. Over 8 eV ε₁ often grazes zero, so the plasmon can be many eV wide, and another zero could have counted. Its energy hasn't been tested against measurement."], "structure": {"cell": {"a": 4.119, "c": 4.394}, "sites": [["Y", "1a", 0, 0, 0], ["Zn", "2e", 0, 0.5, 0.5], ["Ge", "1c", 0.5, 0.5, 0]], "relaxed_in": "r²SCAN", "starting_structure": "a calculated one from the Alexandria database"}, "values": {"unscreened_plasma_energy_of_free_electrons_eV": 6.12, "least_unscreened_plasma_energy_over_polarisations_eV": 5.8, "polarisation_of_plasmon_and_onset": "none, as they are those of the mean ε", "lowest_plasmon_eV": 14.71, "interband_onset_eV": null, "reflectance_percent": {"450 nm": 68, "550 nm": 68, "633 nm": 69, "650 nm": 69}, "permittivity_at_633_nm": {"ε1": -14, "ε2": 31}, "interband_ε2": {"0.5 eV": 22, "0.75 eV": 20, "1 eV": 19, "1.25 eV": 34, "1.5 eV": 40, "2 eV": 29, "3 eV": 10, "5 eV": 5.7}, "plasmonic_quality_−ε1/ε2_at_633_nm": 0.46, "colour_CIELAB": {"L*": 86, "a*": 0, "b*": 1, "C*": 1}, "sunlight_absorbed_by_an_opaque_piece_percent": 33, "daylight_through_a_10_nm_film_percent": 16, "width_of_hyperbolic_range_eV": 0.0, "absorption_of_a_small_sphere_in_water_um2_per_um3": {"400 to 700 nm": 13, "700 to 1350 nm": 3.8}, "mean_interband_ε2_from_800_to_2500_nm": 27}, "ground_state": {"method": "r²SCAN", "program": "dft", "energy_above_hull_meV_per_atom": 177, "magnetic_order": "none"}, "notes_on_the_results": {"notes": ["The free electrons' plasma energy is 6.12 eV (6.3 across c and 5.8 along c). The mean ε₁ first rises through zero at 1.03 eV, but with an ε₂ of 24 that is too damped to count as a plasmon. The lowest zero that is sharp, or has little loss, is the plasmon at 14.71 eV.", "Up to 8 eV, the mean ε₂ of the transitions between bands has a local peak of 44 at 1.6 eV. It is already over 1 at 0.3 eV, the lowest energy that is looked at, so no onset is given. A clear window, in which it stays under 1 just above the plasmon, is looked for only where the plasmon lies under 5 eV.", "At 633 nm, depending on the polarisation, it reflects 66% across c and 75% along c, a contrast of 9 points.", "The absorption of a small sphere of it in water has no strong, clear peak between 0.5 and 5 eV, but rises to 92 μm² per μm³ by 5 eV. The sphere's plasmon needs ε₁ near −3.5 and a small ε₂.", "From 1.24 eV to 1.67 eV, ε₁ is negative for one polarisation and positive for another, and that is the widest of several such stretches. But to count as hyperbolic it has to be larger in size than ε₂ in both, and no such range is 0.05 eV wide. Within that stretch it comes nearest at 1.60 eV, where ε is −6.6 + 35i across c and 12 + 63i along c."]}, "run_times": {"this_property": ["r²SCAN single point with independent-particle optics (4 atoms, 768 k-points, 384-point k-mesh for the optics, 54 bands, k·p interpolation between the k-points): 58 s on 4 vCPUs (Intel Xeon)."]}}